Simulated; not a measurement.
{"formula": "Cu3AsS4", "space_group": "I-42m", "property": "point defect", "of": {"defect": "As on S's site"}, "method": {"name": "r²SCAN supercell at one k-point, searched from several starting structures in PBEsol, corrected for its size, and set against HSE06's band edges", "program": "VASP 6.6.1, with our DFT code for the band edges and the permittivity, and pydefect 0.10.1 for the correction", "known_error": "This sort of defect wasn't checked systematically, but donors' levels deeper than 0.1 eV were 0.4 eV from measured ones on average, and anion vacancies' 0.6 eV; formation energies were 0.5 eV off for Schottky and Frenkel pairs, nearly all in halides, and a like calculation of neutral oxygen vacancies was 0.8 eV off; those tests had no host whose gap r²SCAN closes."}, "notes": ["The remaining notes are on the crystal's structure and ground state.", "r²SCAN puts Cu's and Ag's filled d levels too high, so such a compound's gap is typically 0.6 to 1.1 eV too narrow, and can close."], "caution": "Some of these results are doubtful; see the notes after them.", "values": {"host_band_gap_eV": 0.73, "stable_charges": [0], "further_charges_may_be_stable": true, "transition_levels": [], "formation_energy_with_fermi_level_at_valence_band_top_eV": {"+1": 2.36, "0": 1.71}, "formation_energy_with_fermi_level_in_mid_gap_eV": 1.71, "growth_for_these_energies": {"favours_the_defect": "most", "chemical_potentials_from_elements_at_0_K_eV": {"As": -0.7, "S": 0.0}, "in_equilibrium_with": ["the phases into which the crystal would decompose, in its place", "solid Cu₉As₄S₁₂ (structure by analogy)", "solid CuS from our own calculations"]}, "unpaired_electrons": {"0": 1}}, "structure": {"cell": {"a": 5.259, "c": 10.481}, "sites": [["Cu", "2a", 0, 0, 0], ["Cu", "4d", 0, 0.5, 0.25], ["As", "2b", 0, 0, 0.5], ["S", "8i", 0.2531, 0.2531, 0.1258]], "relaxed_in": "r²SCAN", "starting_structure": "a calculated one from the Materials Cloud three-dimensional crystals database, as copied in the data set Massive Atomic Diversity"}, "ground_state": {"method": "r²SCAN", "program": "our DFT code", "energy_above_hull_meV_per_atom": 22, "magnetic_order": "none"}, "notes_on_the_results": {"notes": ["Charges from +1 to −1 were calculated, in a supercell of 48 atoms whose images lie 9.8 Å apart. There, at one mean-value k-point, away from Γ, VASP relaxed six defect structures with PBEsol, and then, with r²SCAN, the best at each charge that the defect held. A relaxation stops, often at its first step in the second functional, once it is predicted to gain under 4 meV more in the first or 8 meV in the second, and that gain is counted. One that runs out of steps may have up to 50 meV left. The size correction (after Kumagai and Oba) uses a static permittivity of 15.9 to 16.4 by axis, from our DFT code's perturbation theory with r²SCAN. That functional gives this crystal next to no gap, so the permittivity is a rough one, from a coarse k-mesh that avoids the points of high symmetry.", "Aligned by the mean electrostatic potential, HSE06's valence-band top lies 0.61 eV below r²SCAN's, and its conduction-band bottom 0.10 eV above r²SCAN's, whose gap is 0.01 eV with the supercell's settings. Since its bands meet or nearly do, r²SCAN's edges needn't be the same states as HSE06's, so whatever rests on them is rough. Unless it is said below, a deep level stays put while those edges move, so its depth changes by that edge's shift.", "The defect is neutral at every Fermi level, with no level in the gap.", "At a charge of 0, with one unpaired electron and 43% of the atoms' spin on one As, two Cu and one S, it has 3 Cu at 2.33 Å and 1 As at 2.39 Å, where S had 1 As at 2.26 Å and 3 Cu at 2.27 to 2.30 Å.", "These energies put the crystal 22 meV per atom above its competing phases of other formulas, which is within the functional's error, so it is taken as level with them, which narrows the chemical potentials' range or fixes them.", "At a charge of +1, where it isn't stable, the last carriers may be the band's own, which only so small a cell holds near the defect. In our runs such a defect very seldom keeps an odd electron at every Fermi level, so another stable charge and its level may well have been missed. Only the nearest neighbours are listed, so longer bonds may be left out."]}, "run_times": {"this_property": ["Our DFT code, r²SCAN single point, 2 runs (8 atoms): 7 s (75 k-points) and 11 s (245 k-points) on 4 vCPUs (AMD EPYC).", "Our DFT code, r²SCAN single point with band energies, 3 runs (8 atoms, 147 k-points): from 12 s (bands at 4 k-points) to 22 s (bands at 90 k-points) on 4 vCPUs (AMD EPYC), summing to 47 s.", "Our DFT code, r²SCAN single point with band energies (8 atoms, 147 k-points, bands at 463 k-points): 17 s on 16 vCPUs (AMD EPYC).", "Our DFT code, HSE06 single point with band energies, 2 runs (8 atoms, 5×5×5 k-mesh): 54 s (bands at 3 k-points) and 58 s (bands at 4 k-points) on 16 vCPUs (AMD EPYC).", "Our DFT code, HSE06 single point (8 atoms, 5×5×5 k-mesh): 28 s on 16 vCPUs (AMD EPYC).", "Our DFT code, r²SCAN DFPT permittivity and Born charges with their ground state (8 atoms, 75 k-points): 3.4 min on 4 vCPUs (AMD EPYC).", "Our DFT code, r²SCAN DFPT Γ-point phonons with their ground state (8 atoms, 75 k-points): 24 min on 4 vCPUs (AMD EPYC).", "pydefect, finite-size charge corrections, 5 runs: 2 to 3 s each on 4 vCPUs, summing to 14 s.", "Its runs, timed or not, include those on the perfect crystal, and any on an element, but not those behind its hull of competing phases."]}}